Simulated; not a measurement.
{"formula": "RbPdF4", "space_group": "C2/c", "property": "relaxed structure and formation energy", "method": {"name": "r²SCAN", "program": "dft", "known_error": "On oxides and halides in our tests, it missed measured formation enthalpies by 0.07 eV per atom and volumes by 1% on average. Its competing phases and elements may have used any of our builds. Put on one zero, their energies agreed within 0.13 meV per atom in nine of ten, but about one magnetic run in fifty ended in another state."}, "notes": ["A learned potential took the relaxation's first steps, and DFT finished it. No distortion of lower symmetry was looked for, except any that an order of spins or orbitals brings, so the crystal may be unstable against one.", "The hull is built from a list of measured and predicted phases of these elements, in the same method. Most of those were relaxed by a learned potential and then loosely by DFT, which in a few left the potential's cell as it was.", "In our tests the cohesive energies of 22 transition metals missed by 0.4 eV per atom on average, and a compound carries its elements' errors in proportion.", "A label such as F1 counts that element's sites, in the structure's order.", "The formation energy is relative to bcc Rb, fcc Pd (ferromagnetic in r²SCAN, unlike the real metal; the moments lower that metal by about 10 meV per Pd atom) and F₂ molecules.", "Our list of phases has no other structure of this formula, so none was compared.", "Its gap is called direct or indirect in the zone of the magnetic cell, which is twice as large as the crystal's primitive cell and folds its bands.", "r²SCAN can choose the wrong magnetic order, or give one to a crystal that really has none."], "caution": "Some of these results are doubtful; see the notes after them.", "values": {"formation_energy_eV_per_atom": -2.075, "energy_above_hull_meV_per_atom": 35, "cohesive_energy_eV_per_atom": 3.47, "band_gap_eV": 0.84, "gap_is_direct": false, "least_direct_gap_eV": 1.05, "density_g_per_cm3": 4.64, "volume_Å3_per_atom": 15.97, "magnetic_order": "antiferromagnetic", "kind_of_order_is_decided_in_this_method": true, "net_moment_μB_per_formula_unit": 0.0, "dimensions_of_bonding": 3, "is_polar": false, "nearest_neighbours_Å": {"Pd–F": 1.93, "Rb–F": 2.81}, "neighbours": {"Rb": "10 F at 2.81 to 3.39 Å [2 more F at 3.67 Å]", "Pd": "6 F (2 at 1.93, 2 at 2.00 and 2 at 2.16 Å) [PdF₆ octahedron, uneven bonds, angles 85 to 95°]", "F1": "1 Pd at 1.93 Å and 4 Rb at 2.81 to 3.39 Å", "F2": "2 Pd at 2.00 and 2.16 Å (139° apart) and 1 Rb at 2.97 Å"}, "shortest_distances_of_other_pairs_Å": {"Rb–Rb": 3.78, "Pd–Pd": 3.89}, "lowest_mixture_of_other_formulas": [{"formula": "Rb2PdF6", "space_group": "P-3m1", "share_of_atoms": 0.75, "formation_energy_eV_per_atom": -2.342, "structure_is_by_analogy": true}, {"formula": "PdF2", "space_group": "Pa-3", "share_of_atoms": 0.25, "formation_energy_eV_per_atom": -1.412, "structure_is_from": "the Materials Project"}], "energy_above_that_mixture_meV_per_atom": 35}, "structure": {"cell": {"a": 13.933, "b": 5.624, "c": 5.376, "beta": 114.53}, "sites": [["Rb", "4e", 0, 0.2362, 0.25], ["Pd", "4c", 0.25, 0.25, 0], ["F", "8f", 0.1019, 0.3204, 0.8775], ["F", "8f", 0.2116, 0.0775, 0.6467]], "relaxed_in": "r²SCAN", "before_relaxation": {"source": "a calculated one from the Alexandria database", "space_group": "C2/c", "cell": {"a": 13.637, "b": 5.573, "c": 5.835, "beta": 110.46}, "sites": [["Rb", "4e", 0, 0.2296, 0.25], ["Pd", "4c", 0.25, 0.25, 0], ["F", "8f", 0.0994, 0.3178, 0.8937], ["F", "8f", 0.2166, 0.0425, 0.6844]]}}, "notes_on_the_results": {"notes": ["Through its 6 F, Pd shares corners with 4 Pd (Pd–F–Pd 139°). That count leaves out Rb.", "The PdF₂ in the mixture lies 2 meV per atom below its usual form, which is in space group P4_2/mnm (COD 2310524).", "Without a U, the gap in r²SCAN of a compound with moments on an open d shell can be several times too narrow."]}, "run_times": {"relaxation_and_ground_state": ["The learned potential PET-MAD, first guess at the structure, which DFT may not use (12 atoms): 11 s on 4 vCPUs (AMD EPYC).", "r²SCAN single point, 6 runs (12 atoms): from 13 s to 20 s (both of those: 144 k-points, light settings) on 4 vCPUs (Intel Xeon), summing to 92 s.", "r²SCAN single point, 26 runs: from 10 s (24 atoms, 72 k-points, spin-polarised, light settings) to 29 s (12 atoms, 200 k-points, spin-polarised) on 16 vCPUs, summing to 7.0 min.", "r²SCAN relaxation, 7 runs: from 9 s (12 atoms, 200 k-points, 2 steps) to 48 s (12 atoms, 120 k-points, spin-polarised, 9 steps) on 16 vCPUs (Intel Xeon), summing to 3.0 min.", "r²SCAN single point with band energies, 2 runs (24 atoms, 100 k-points, spin-polarised): 53 s (bands at 31 k-points) and 84 s (bands at 126 k-points) on 16 vCPUs (Intel Xeon).", "Together these used 3.4 vCPU-hours."]}}